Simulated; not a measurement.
{"formula": "TiSnO4", "space_group": "I-4m2", "property": "lattice thermal conductivity", "of": {"temperature_K": 300}, "method": {"name": "the phonons' Boltzmann equation with three-phonon, four-phonon and isotope scattering, and wave-like tunnelling between branches, on forces from r²SCAN", "program": "The DFT code, phono3py 4.13 and FourPhonon 1.3, with our own scripts for the force constants", "known_error": "In our test of r²SCAN near 300 K on 44 crystals that are bonded in three dimensions, it lay typically 13% above single crystals' measured values and 50% above polycrystals', and one in ten was off by a factor of 2."}, "notes": ["The crystal is taken as perfectly ordered, and any mixing of its elements on one kind of site, as in a solid solution, would usually lower the conductivity, and greatly if their masses differ widely.", "The conductivity is a mean over directions, for the perfect lattice as it is at 0 K, whether or not that survives to this temperature.", "The force constants were fitted to the forces in 156 randomly displaced supercells, with Born charges found by perturbation theory with r²SCAN.", "The strongest bonds set the cubic forces' share, which says little of a loosely held atom.", "The carriers' medians are weighted by the heat that each mode carries, and that of the free path needn't be the product of the other two. These medians follow whichever modes still carry the heat, so more scattering can raise them.", "Branches are counted from the lowest at each wavevector.", "The phonons' mesh has 2,250 wavevectors, and a listed mode's share of the heat is that of all its equivalent wavevectors together. The modes nearest Γ also stand for the longer waves that the mesh misses, so their shares, and those of the lowest frequencies, depend on the mesh.", "Tunnelling between branches is in the conductivity, and is left out of the shares of the heat and of the medians.", "The grains' walls are taken to scatter every phonon. The values by axis within one grain have the bulk crystal's tunnelling.", "An element's sites are numbered in the order in which the structure lists them.", "Wavevectors q are in the reciprocal axes of the conventional cell.", "The values leave out spin–orbit coupling.", "The remaining notes are on the crystal's structure and ground state.", "The gap in r²SCAN is typically 20 to 30% too narrow, by our tests."], "structure": {"cell": {"a": 3.853, "c": 10.197}, "sites": [["Ti", "2a", 0, 0, 0], ["Sn", "2c", 0, 0.5, 0.25], ["O", "4e", 0, 0, 0.1954], ["O", "4f", 0, 0.5, 0.0424]], "relaxed_in": "r²SCAN", "starting_structure": "a calculated one from the Alexandria database"}, "values": {"conductivity_W_per_m_K": 9.2, "conductivity_by_axis_W_per_m_K": {"a": 11, "b": 11, "c": 5.5}, "isotopically_pure_conductivity_W_per_m_K": 9.2, "conductivity_in_100_nm_grains_W_per_m_K": 6.7, "conductivity_by_axis_within_one_100_nm_grain_W_per_m_K": {"a": 8.4, "b": 8.4, "c": 3.3}, "frequency_below_which_heat_is_carried_in_100_nm_grains_cm-1": {"50%": 110, "90%": 282}, "percent_of_heat_by_the_lowest_three_branches_in_100_nm_grains": 66, "lattice_thermal_diffusivity_mm2_per_s": 3.8, "isochoric_heat_capacity_MJ_per_m3_K": 2.44, "heat_carriers": {"median_free_path_nm": 20, "median_speed_km_per_s": 3.3, "median_lifetime_ps": 5.1, "percent_of_heat_capacity_that_carries_half_the_heat": 2.3}, "frequency_below_which_heat_is_carried_cm-1": {"50%": 88, "90%": 252}, "percent_of_heat_by_frequency_cm-1": {"0 to 50": 27, "50 to 100": 31, "100 to 150": 17, "150 to 200": 8, "200 to 250": 7, "250 to 300": 5, "300 to 350": 3, "over 350": 3}, "percent_of_heat_by_branch": {"1": 31, "2": 26, "3": 17, "4": 6, "5": 5, "6": 4, "7 to 18": 10}, "modes_that_carry_the_most_heat": [{"branch": 2, "at": "q = (1/15, 0, 0)", "equivalent_wavevectors": 4, "frequency_cm-1": 17, "speed_km_per_s": 3.0, "lifetime_ps": 250, "percent_of_heat": 4.4}, {"branch": 1, "at": "q = (1/15, 0, 1/5)", "equivalent_wavevectors": 8, "frequency_cm-1": 26, "speed_km_per_s": 2.9, "lifetime_ps": 100, "percent_of_heat": 3.2}, {"branch": 3, "at": "q = (0, 0, 1/5)", "equivalent_wavevectors": 2, "frequency_cm-1": 44, "speed_km_per_s": 6.7, "lifetime_ps": 58, "percent_of_heat": 3.1}, {"branch": 1, "at": "q = (1/15, 0, 0)", "equivalent_wavevectors": 4, "frequency_cm-1": 16, "speed_km_per_s": 3.1, "lifetime_ps": 110, "percent_of_heat": 2.1}, {"branch": 3, "at": "q = (1/15, 0, 1/5)", "equivalent_wavevectors": 8, "frequency_cm-1": 60, "speed_km_per_s": 6.8, "lifetime_ps": 11, "percent_of_heat": 1.9}, {"branch": 2, "at": "q = (0, 0, 1/5)", "equivalent_wavevectors": 2, "frequency_cm-1": 19, "speed_km_per_s": 2.7, "lifetime_ps": 150, "percent_of_heat": 1.3}, {"branch": 1, "at": "q = (0, 0, 1/5)", "equivalent_wavevectors": 2, "frequency_cm-1": 19, "speed_km_per_s": 2.7, "lifetime_ps": 150, "percent_of_heat": 1.3}, {"branch": 1, "at": "q = (2/15, 1/15, 0)", "equivalent_wavevectors": 8, "frequency_cm-1": 39, "speed_km_per_s": 3.8, "lifetime_ps": 30, "percent_of_heat": 1.2}], "heat_capacity_weighted_anharmonic_linewidth_percent_of_frequency": 3.0, "cubic_forces_at_classical_thermal_displacements_percent_of_harmonic": 13, "four_phonon_percent_of_heat_carrying_phonons_scattering": 9, "tunnelling_percent_of_conductivity": 4}, "ground_state": {"method": "r²SCAN", "program": "dft", "energy_above_hull_meV_per_atom": 82, "magnetic_order": "none"}, "notes_on_the_results": {"notes": ["The conductivity would be 10% higher without four-phonon scattering, and 4% lower in the relaxation-time approximation.", "Our own correction for the longest sound waves, which phono3py's mesh samples poorly, gives 9% of the conductivity.", "Tunnelling isn't calculated again for the mean values without four-phonon scattering, with one isotope of each element and in grains, but is held at 0.41 W/(m K).", "By the fitted force constants, the lowest optical mode at Γ is 111 cm⁻¹, moving the atoms mostly perpendicular to c, with 74% of its kinetic energy on Ti and 21% on Sn; and the lowest mode of the waves that double the cell, at the zone-boundary point q = (0, 0, 1), is 50 cm⁻¹, moving the atoms mostly perpendicular to c, with 45% of its kinetic energy on Sn, 35% on Ti and 20% on O (11% on O2).", "A separate calculation of its harmonic spectrum, by frozen waves, found no imaginary mode at its own wavevectors.", "The remaining notes are on the crystal's structure and ground state.", "Another structure of this formula, one from the Materials Project in space group Cmmm, lies 56 meV per atom below the crystal."]}, "run_times": {"this_property": ["Drawing of randomly displaced supercells: 1 s on 4 vCPUs (AMD EPYC).", "r²SCAN single point, 160 runs: from 6 s (18 atoms, 16 k-points) to 18 s (30 atoms, 16 k-points) on 4 vCPUs (AMD EPYC), summing to 32 min.", "r²SCAN DFPT permittivity and Born charges with their ground state (6 atoms, 147 k-points, further k-points of its own for the field's response): 14 s on 4 vCPUs (AMD EPYC).", "phono3py and FourPhonon, phonon Boltzmann transport with three-phonon scattering and randomly sampled four-phonon processes, after a fit of force constants to given forces (6 atoms, 2,250 three-phonon q-points): 3.6 min on 16 vCPUs (AMD EPYC).", "Together these used 3.1 vCPU-hours."]}}